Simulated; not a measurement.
{"formula": "Ti3Te4", "space_group": "C2/m", "property": "dilute substitutional solute", "of": {"solute": "Sn"}, "method": {"name": "r²SCAN+rVV10 supercell, relaxed in a fixed cell and corrected for its strain", "program": "dft", "known_error": "In pure non-magnetic metals, plain r²SCAN missed 22 measured heats of solution by 0.13 eV on average and up to 0.5, 32 changes of volume by 0.6 Å³ and up to 3.8, with transition metals' the worst, and 18 bindings with a vacancy by 0.07 eV and up to 0.2, and all three heats at saturation were 0.3 to 0.7 eV too high; no compound was checked; no magnet was checked in this functional."}, "notes": ["One atom of Sn took the place of one of Te or Ti in a ferrimagnetic supercell of 56 atoms that repeats every 10.4 Å, and the atoms were relaxed in the fixed cell. Each of four unlike sites was calculated.", "An element's sites are numbered in the order in which the structure lists them.", "The values leave out spin–orbit coupling.", "The remaining notes are on the crystal's structure and ground state.", "r²SCAN+rVV10 can give a metal moments that are too large, or that the real one lacks, and can choose the wrong order."], "structure": {"cell": {"a": 14.501, "b": 3.855, "c": 6.981, "beta": 117.95}, "sites": [["Ti", "2a", 0, 0, 0], ["Ti", "4i", 0.2505, 0, 0.298], ["Te", "4i", 0.1091, 0, 0.4516], ["Te", "4i", 0.3635, 0, 0.0312]], "relaxed_in": "r²SCAN+rVV10", "starting_structure": "a calculated one from the Materials Project"}, "values": {"replaces": "Te", "site": ["Te", "4i", 0.3635, 0, 0.0312], "heat_of_solution_from_its_element_eV": 0.53, "chemical_potential_of_the_replaced_atom_for_that_heat_from_its_element_eV": -1.14, "heat_of_solution_at_saturation_eV": 0.78, "change_of_volume_Å3_per_solute_atom": -4.9}, "ground_state": {"method": "r²SCAN+rVV10", "program": "dft", "energy_above_hull_meV_per_atom": 0, "magnetic_order": "ferrimagnetic"}, "notes_on_the_results": {"notes": ["Its heat of solution on Te2 is 0.53 eV, counted from grey Sn (space group Fd-3m). That is for the growth of the host that favours the solute most, with a chemical potential, counted from the element at 0 K, of −1.14 eV for Te, in equilibrium with solid Ti₅Te₄ from the Materials Project. The heat would be 0.78 eV on Te1, 1.30 eV on Ti1 and 1.32 eV on Ti2, in the growth that favours each. So those differences needn't be site preferences. The Sn prefers the site of Te2 to that of Ti1 by 1.24 eV where the host is grown poorest in Te, and the site of Te2 to that of Ti1 by 0.42 eV where it is poorest in Ti. At saturation the heat on Te2 is 0.78 eV, with chemical potentials, counted from the elements at 0 K, of −0.11 eV for Sn and −1.00 eV for Te, in equilibrium with solid Ti₆Sn₅ from the Materials Project and solid Ti₂Sn₃ from the Materials Project. The higher the heat at saturation, the less dissolves. r²SCAN+rVV10 puts grey tin about 0.1 eV too low beside the metal, which raises a heat that is counted from it.", "With the Sn on Te2, relaxing moves the nearest atoms: 5 Ti by 0.05 Å inwards on average. The Sn ends 0.13 Å off the site, and as nearest neighbours has 5 Ti at 2.80 to 2.94 Å. By the cell's stress and the host's bulk modulus, each atom of Sn would shrink the crystal by 4.9 Å³, or 20% of a mean atom's volume. The solute is set against the supercell relaxed without it, which lies 0.03 eV under the undistorted crystal. The Sn has next to no moment. It changes the crystal's net moment by +0.69 μB.", "On Te1 the Sn would change the volume by −4.3 Å³, and has 4 Ti at 2.75 to 2.80 Å. On Ti1 it would change the volume by +22.1 Å³, and has 6 Te at 2.98 Å and 2 Ti at 3.32 Å. On Ti2 it would change the volume by +19.0 Å³, and has 6 Te at 2.87 to 3.05 Å and 1 Ti at 3.41 Å.", "No site between the atoms was calculated. Each cell was relaxed again after the Sn had been pushed 0.3 Å off its place, so that no symmetry could hold it. That gained no more than 0.02 eV. A lower form may still have been missed. Zero-point motion and the entropy of vibrations are left out."]}, "run_times": {"this_property": ["Choice of a supercell: 4 s on 16 vCPUs (AMD EPYC).", "r²SCAN+rVV10 single point (7 atoms, 864 k-points, spin-polarised): 2.9 min on 16 vCPUs (AMD EPYC).", "r²SCAN+rVV10 single point, 10 runs (spin-polarised): from 2.3 min (7 atoms, 864 k-points) to 11 min (56 atoms, 108 k-points) on 16 vCPUs, summing to 70 min.", "r²SCAN+rVV10 relaxation in a fixed cell, 12 runs (56 atoms, 18 k-points, spin-polarised): from 2.0 min (7 steps) to 11 min (5 steps) on 16 vCPUs, summing to 66 min.", "Together these used 37 vCPU-hours.", "Its runs, timed or not, include those on the perfect crystal, but not any shared ones behind its elements' energies and its competing phases."]}}